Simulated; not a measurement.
{"formula": "C14H4Br10", "space_group": "P-1", "property": "relaxed structure and formation energy", "method": {"name": "r²SCAN+rVV10", "program": "dft", "known_error": "On molecular and organic crystals with hydrogen in our tests, none with a Hubbard U, it put 14 formation energies 0.1 eV per atom below their measured enthalpies, and made volumes 5% too small, on average. Its competing phases and elements may have used any of our builds. Put on one zero, their energies agreed within 0.13 meV per atom in nine of ten, but about one magnetic run in fifty ended in another state."}, "notes": ["A learned potential took the relaxation's first steps, and DFT finished it. No distortion of lower symmetry was looked for, except any that an order of spins or orbitals brings, so the crystal may be unstable against one.", "The hull is built from a list of measured and predicted phases of these elements, in the same method. Most of those were relaxed by a learned potential and then loosely by DFT, which in a few left the potential's cell as it was.", "The cohesive energy is relative to free atoms, and not to free molecules.", "An organic compound can lie far above the hull and still keep, since its bonds change only over high barriers.", "A label such as C1 counts that element's sites, in the structure's order.", "The formation energy is relative to graphite, H₂ molecules and solid Br₂.", "Our list of phases has no other structure of this formula, so none was compared.", "In a crystal of molecules, the gap in r²SCAN+rVV10 was typically 35 to 45% narrower than by G₀W₀ in our tests."], "structure": {"cell": {"a": 7.646, "b": 7.891, "c": 9.04, "alpha": 94.2, "beta": 106.74, "gamma": 111.52}, "sites": [["C", "2i", 0.0525, 0.4332, -0.0017], ["C", "2i", 0.0903, 0.7659, 0.0775], ["C", "2i", 0.1432, 0.8367, 0.2384], ["C", "2i", 0.174, 0.892, 0.9897], ["C", "2i", 0.2673, 0.0229, 0.3083], ["C", "2i", 0.3004, 0.0782, 0.057], ["C", "2i", 0.3459, 0.1447, 0.2168], ["H", "2i", 0.1392, 0.4377, 0.119], ["H", "2i", 0.1569, 0.4813, 0.9344], ["Br", "2i", 0.0403, 0.6749, 0.3655], ["Br", "2i", 0.1161, 0.8088, 0.7733], ["Br", "2i", 0.3224, 0.1102, 0.5228], ["Br", "2i", 0.4063, 0.2431, 0.9334], ["Br", "2i", 0.4922, 0.6032, 0.6908]], "relaxed_in": "r²SCAN+rVV10", "before_relaxation": {"source": "a measured one from the Crystallography Open Database", "space_group": "P-1", "cell": {"a": 7.864, "b": 7.97, "c": 9.116, "alpha": 94.09, "beta": 107.2, "gamma": 112.26}, "sites": [["C", "2i", 0.0504, 0.437, 0.0009], ["C", "2i", 0.0899, 0.7647, 0.0774], ["C", "2i", 0.1375, 0.8341, 0.2366], ["C", "2i", 0.1718, 0.8904, 0.99], ["C", "2i", 0.2647, 0.0195, 0.3074], ["C", "2i", 0.299, 0.0748, 0.0608], ["C", "2i", 0.3429, 0.1398, 0.2188], ["H", "2i", 0.1232, 0.4424, 0.1089], ["H", "2i", 0.144, 0.4814, 0.9477], ["Br", "2i", 0.0349, 0.6737, 0.3606], ["Br", "2i", 0.1138, 0.81, 0.7756], ["Br", "2i", 0.32, 0.1054, 0.5208], ["Br", "2i", 0.4054, 0.2399, 0.9395], ["Br", "2i", 0.4932, 0.6089, 0.6881]]}}, "values": {"formation_energy_eV_per_atom": 0.135, "energy_above_hull_meV_per_atom": 210, "cohesive_energy_eV_per_atom": 4.58, "band_gap_eV": 2.64, "gap_is_direct": false, "least_direct_gap_eV": 2.76, "density_g_per_cm3": 3.39, "volume_Å3_per_atom": 17.0, "magnetic_order": "none", "dimensions_of_bonding": 0, "is_polar": false, "nearest_neighbours_Å": {"C–H": 1.09, "C–C": 1.4, "C–Br": 1.88}, "neighbours": {"C1": "2 H at 1.09 Å (108° apart) and 2 C at 1.51 and 1.55 Å (C–C–C 114°)", "C2": "3 C (2 at 1.40 and 1 at 1.51 Å)", "C3, C4, C5, C6 and C7": "2 C at 1.40 Å (119 to 123° apart) and 1 Br at 1.88 to 1.89 Å", "H1 and H2": "1 C at 1.09 Å", "Br1, Br2, Br3, Br4 and Br5": "1 C at 1.88 to 1.89 Å"}, "lowest_mixture_of_other_formulas": [{"formula": "C", "share_of_atoms": 0.5}, {"formula": "HBr", "space_group": "Cmc2_1", "share_of_atoms": 0.286, "formation_energy_eV_per_atom": -0.264, "structure_is_from": "the Materials Project"}, {"formula": "Br2", "share_of_atoms": 0.214}], "energy_above_that_mixture_meV_per_atom": 210}, "measured": ["Measured at an unlisted temperature: a = 7.864 Å, b = 7.970 Å, c = 9.116 Å, α = 94.09°, β = 107.20° and γ = 112.26° (Acta Crystallographica E, 2007; COD 2212056). The relaxed volume is 3.7% smaller. In the measured cell, the relaxed fractional coordinates put every atom but H within 0.07 Å of its measured place, and every H within 0.18 Å. A measured place of H is often rough, above all where it was found with X-rays, which hardly see H and put it too near the atom that it is bonded to.", "Measured: volume 17.65 Å³/atom (273 K, diffraction)."], "notes_on_the_results": {"notes": ["The strongest bonds, judged by their lengths, form separate C₁₄H₄Br₁₀ groups, and the shortest contact between those is H–Br at 2.99 Å. Between atoms other than H it is C–Br at 3.56 Å.", "No moments survive from a start with parallel spins.", "The band gap is indirect, from the zone-boundary point k = (0.5, −0.5, 0) to Γ. The least direct gap lies at a point near k = (0.43, −0.27, 0). Here k is in the reciprocal axes of the conventional cell."]}, "run_times": {"relaxation_and_ground_state": ["The learned potential PET-MAD, first guess at the structure, which DFT may not use (28 atoms): 18 s on 4 vCPUs (Intel Xeon).", "r²SCAN+rVV10 single point (28 atoms, 3×3×3 k-mesh, spin-polarised): 10 s on 16 vCPUs (AMD EPYC).", "r²SCAN+rVV10 relaxation, 2 runs (28 atoms): 22 s (3×3×3 k-mesh, 10 steps) and 64 s (100 k-points, 2 steps) on 16 vCPUs.", "r²SCAN+rVV10 single point with band energies, 3 runs (28 atoms, 3×3×3 k-mesh): from 8 s (bands at 15 k-points) to 18 s (bands at 107 k-points) on 16 vCPUs (AMD EPYC), summing to 37 s.", "Together these used 37 vCPU-minutes."]}}